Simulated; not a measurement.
{"formula": "ScIr3B4", "space_group": "P6_3/m", "property": "Seebeck coefficient against doping and temperature", "of": {"carriers": "electrons"}, "method": {"name": "Boltzmann equation at a constant relaxation time, on HSE06's bands with spin–orbit coupling, as our own script fitted them to its levels and r²SCAN's", "program": "The DFT code and BoltzTraP2 26.3.1", "known_error": "In our tests on five undoped semimetals at 300 K, it had the wrong sign in two, and missed the measured coefficients by 8 to 79 μV/K, while it gave another, Fe₂VAl, a false gap of about 1 eV. In later tests with the DFT code on ScAs and WSi₂, whose bands overlap by over 1 eV, it had the right signs, and missed their small coefficients by up to 7 μV/K. Our only test on a doped crystal whose bands overlap by over 0.1 eV in r²SCAN was Cu₃SbSe₄, which is really a semiconductor, and there it missed measured coefficients by up to 370 μV/K."}, "notes": ["Each mass is that of one parabolic band with as many electrons and the same conductivity or Seebeck coefficient. Those are of the electrons alone, and count the undoped crystal's own among them.", "The values without an axis are for grains of all orientations side by side.", "While one sign of carrier conducts, the coefficient depends on how the relaxation time changes with energy, and not on its length. The second set of values has scattering in proportion to the density of states, which in doped crystals missed measurements by more, nearly always falling short, and sometimes had the wrong sign. Among undoped semimetals it had the measured sign in CoSi, NbP, NbAs, TaAs and ScAs, but on r²SCAN's bands not in Fe₂VAl.", "Doping only moves the Fermi level in the static crystal's bands, which is crude at 10²¹ per cm³. Phonon drag and polarons are left out, and whether the crystal can be so doped or so heated isn't calculated."], "caution": "Some of these results are doubtful; see the notes after them.", "structure": {"cell": {"a": 7.58, "c": 3.457}, "sites": [["Sc", "2c", "1/3", "2/3", 0.25], ["Ir", "6h", 0.3295, 0.0766, 0.25], ["B", "2b", 0, 0, 0], ["B", "6h", 0.4516, 0.4014, 0.25]], "relaxed_in": "r²SCAN", "starting_structure": "a measured one from the Crystallography Open Database"}, "values": {"net_doping_per_cm3": [1e+18, 1e+19, 1e+20, 1e+21], "seebeck_coefficient_microvolt_per_K": {"300 K": [32, 32, 33, -28], "600 K": [38, 38, 36, -29], "900 K": [30, 30, 27, -21]}, "seebeck_coefficient_with_scattering_by_density_of_states_microvolt_per_K": {"300 K": [24, 24, 23, 15], "600 K": [30, 30, 31, 22], "900 K": [29, 29, 30, 26]}, "seebeck_coefficient_by_axis_microvolt_per_K": {"a": {"300 K": [31, 31, 32, -5], "600 K": [45, 45, 45, 9], "900 K": [45, 45, 45, 21]}, "c": {"300 K": [34, 34, 34, -47], "600 K": [30, 30, 25, -60], "900 K": [12, 12, 7, -54]}}, "conductivity_over_relaxation_time_1e18_per_ohm_m_s": {"300 K": [51, 51, 47, 40], "600 K": [53, 53, 51, 46], "900 K": [57, 57, 56, 53]}, "conductivity_over_relaxation_time_by_axis_1e18_per_ohm_m_s": {"a": {"300 K": [43, 42, 40, 27], "600 K": [43, 43, 41, 31], "900 K": [45, 45, 44, 35]}, "c": {"300 K": [68, 67, 63, 67], "600 K": [72, 71, 69, 76], "900 K": [80, 80, 79, 88]}}, "undoped_seebeck_coefficient_microvolt_per_K": {"300 K": 32, "600 K": 38, "900 K": 30}, "undoped_seebeck_coefficient_with_scattering_by_density_of_states_microvolt_per_K": {"300 K": 24, "600 K": 30, "900 K": 29}, "undoped_seebeck_coefficient_by_axis_microvolt_per_K": {"a": {"300 K": 31, "600 K": 45, "900 K": 45}, "c": {"300 K": 34, "600 K": 30, "900 K": 12}}, "undoped_conductivity_over_relaxation_time_1e18_per_ohm_m_s": {"300 K": 51, "600 K": 53, "900 K": 57}, "undoped_conductivity_over_relaxation_time_by_axis_1e18_per_ohm_m_s": {"a": {"300 K": 43, "600 K": 44, "900 K": 45}, "c": {"300 K": 68, "600 K": 72, "900 K": 80}}, "undoped_carriers_of_each_sign_per_cm3": {"300 K": 3.3e+20, "600 K": 3.9e+20, "900 K": 5e+20}, "fermi_level_above_the_conduction_band_bottom_eV": {"300 K": [0.34, 0.34, 0.35, 0.5], "600 K": [0.34, 0.34, 0.36, 0.48], "900 K": [0.34, 0.34, 0.35, 0.47]}, "conductivity_mass_in_electron_masses": {"300 K": [0.51, 0.51, 0.52, 0.72], "600 K": [0.56, 0.56, 0.57, 0.75], "900 K": [0.65, 0.65, 0.66, 0.82]}, "seebeck_mass_in_electron_masses": {"300 K": [0.68, 0.68, 0.69, 1.2], "600 K": [0.77, 0.77, 0.8, 1.3], "900 K": [0.92, 0.93, 0.95, 1.2]}, "highest_power_factor_over_relaxation_time_1e10_W_per_m_K2_s": {"300 K": 3.2, "600 K": 3.9, "900 K": 2.2}, "doping_at_that_power_factor_per_cm3": {"300 K": 1e+21, "600 K": 1e+21, "900 K": 1e+21}, "seebeck_coefficient_at_that_power_factor_microvolt_per_K": {"300 K": -28, "600 K": -29, "900 K": -21}, "overlap_of_these_bands_eV": 0.48}, "ground_state": {"method": "r²SCAN", "program": "dft", "energy_above_hull_meV_per_atom": 0, "magnetic_order": "none"}, "notes_on_the_results": {"notes": ["The bands are r²SCAN's, corrected by a fit to HSE06's own levels at 63 k-points. Near the edges the fit misses a point that is left out of it by about 19 meV, on average.", "The bands have an overlap of 0.48 eV, against an overlap of 0.42 eV in r²SCAN with spin–orbit coupling. A narrow gap or an overlap can change much with the method, and these results with it. HSE06 was made self-consistent on a thin k-mesh, which can widen a narrow gap by about 0.05 eV.", "Within 0.3 eV of their bottom, the conduction bands have minima at a point near k = (0, 0, 0.16) (2 valleys). Here k is in the reciprocal axes of the conventional cell. Near the valence band's top the fit misses one of HSE06's own levels by 29 meV. Valleys with a barrier of under 15 meV between them count as one.", "BoltzTraP2 interpolated the bands from 677 k-points that symmetry leaves distinct, and misses further points in and around the overlap by about 2 meV.", "If the real crystal has a gap, even HSE06 may leave it too narrow or closed, since the structure was relaxed without one, which can move the bonds that set it.", "The undoped crystal's own electrons and holes change the coefficient by 10 μV/K or more up to 10²⁰ per cm³ at 300 K, up to 10²¹ at 600 K and up to 10²¹ at 900 K, and the second set's often at heavier doping and lower temperature too. Those values, of which some even have their sign reversed, hang on the overlap, and on giving electrons and holes the same relaxation time.", "The undoped values hang on the overlap, and the coefficient above all on the assumption that electrons and holes have the same relaxation time.", "The highest power factor is sought among the dopings of 10¹⁷ to 10²¹ per cm³ that give the coefficient the carriers' own sign, and leave the Fermi level within 0.5 eV of the overlap. At 300, 600 and 900 K it is still rising at one of those limits. At 300, 600 and 900 K its coefficient is under 100 μV/K in size, so the carriers' own conduction of heat would leave a poor thermoelectric."]}, "run_times": {"this_property": ["r²SCAN+SOC single point with band energies, 13 runs (16 atoms, 432 k-points): from 21 s (bands at 9 k-points) to 46 s (bands at 85 k-points) on 16 vCPUs (AMD EPYC), summing to 7.5 min.", "Gaussian-process model of a hybrid's correction to the bands, 5 runs: 2 s each on 4 vCPUs (Intel Xeon), summing to 10 s.", "HSE06+SOC single point with band energies, 8 runs (16 atoms, 45 k-points, light settings): from 4.3 min (bands at 6 k-points) to 8.5 min (bands at 9 k-points) on 16 vCPUs (AMD EPYC), summing to 44 min.", "BoltzTraP2, band interpolation and Boltzmann transport (16 atoms, 6 bands, 677 irreducible k-points): 28 s on 4 vCPUs (Intel Xeon).", "BoltzTraP2, band interpolation and search for valleys (16 atoms, 6 bands, 677 irreducible k-points): 24 s on 4 vCPUs (Intel Xeon).", "Together these used 14 vCPU-hours."]}}